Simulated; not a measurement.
{"formula": "Zr2NiZn6", "space_group": "P-3m1", "property": "Bader charges", "method": {"name": "r²SCAN, with Bader's analysis of the density", "program": "our DFT code", "known_error": "In our tests on over 100 crystals, our DFT code's and VASP's mean charges of an element differed by 0.01 e in the median, and by about 0.3 e at most, in perchlorates, where our DFT code's match a calculation with all the electrons."}, "notes": ["A Bader charge is not an oxidation state: in a salt it's usually smaller, and in an alloy it also counts how the atoms share the space.", "Our own script averages the atoms' charges, and gives any maximum of the density on a bond between two like atoms of a non-metal or metalloid to those atoms.", "Electrons between the atoms, as in an electride, count as an atom's unless the density has a maximum there."], "values": {"mean_charges_e": {"Zr": 1.42, "Ni": -0.53, "Zn": -0.38}, "mean_basin_volumes_Å3": {"Zr": 15.7, "Ni": 14.5, "Zn": 15.5}}, "structure": {"cell": {"a": 5.436, "c": 5.418}, "sites": [["Zr", "2d", "1/3", "2/3", 0.147], ["Ni", "1a", 0, 0, 0], ["Zn", "6i", 0.1756, 0.8244, 0.6782]], "relaxed_in": "r²SCAN", "starting_structure": "a calculated one from the Alexandria database"}, "ground_state": {"method": "r²SCAN", "program": "our DFT code", "energy_above_hull_meV_per_atom": 58, "magnetic_order": "none"}, "run_times": {"this_property": ["Our DFT code, r²SCAN single point with Bader charges (9 atoms, 9×9×9 k-mesh): 23 s on 4 vCPUs (AMD EPYC)."]}}